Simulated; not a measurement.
{"formula": "Fr2CrF5", "space_group": "P4/mmm", "property": "magnetic ground state among collinear orders", "method": {"name": "r²SCAN+U (U = 1 eV on Cr)", "program": "dft", "known_error": "On oxides and halides with a U in our tests, it told rightly whether a magnet has a net moment or is an antiferromagnet in 158 of 184, missed measured ordered moments by 0.3 μB on average, and gave an order to 10 of 11 that really have none."}, "notes": ["The moments are spins alone, and a site's is that within a sphere whose radius is about 0.4 of its atom's shortest bond.", "The values with spin–orbit coupling rest on a further run, with no atom moved and the spins started along c. All the others leave it out.", "Nearly all the compounds of Fr from which the hull is built are copies of like elements' compounds, so a missing competing phase is likelier than usual.", "In our tests on five chlorides and bromides, the gap in r²SCAN with a U was up to 1.5 eV too narrow. We have tested no fluoride, whose gap may be several eV too narrow."], "caution": "Some of these results are doubtful; see the notes after them.", "values": {"magnetic_order": "antiferromagnetic", "kind_of_order_is_decided_in_this_method": true, "net_moment_μB_per_formula_unit": 0.0, "site_moments_μB": {"Cr": [2.39, -2.39]}, "with_spin_orbit": {"sizes_of_spin_moments_μB": {"Cr": 2.39}}, "without_it_on_the_same_k_points": {"sizes_of_spin_moments_μB": {"Cr": 2.39}}, "list_of_orders": [{"order": "the ground state's order (spins opposed in all of the Cr–Cr pairs at 3.98 Å and all at 6.78 Å)", "energy_meV_per_magnetic_atom": -9.1}, {"order": "spins opposed in all of the Cr–Cr pairs at 3.98 Å and half at 6.78 Å", "energy_meV_per_magnetic_atom": -9.0}, {"order": "spins opposed in all of the Cr–Cr pairs at 3.98 Å and none at 6.78 Å", "energy_meV_per_magnetic_atom": -9.0}, {"order": "spins opposed in none of the Cr–Cr pairs at 3.98 Å and all at 6.78 Å", "energy_meV_per_magnetic_atom": -0.1}, {"order": "parallel spins", "energy_meV_per_magnetic_atom": 0}]}, "structure": {"cell": {"a": 6.78, "c": 3.983}, "sites": [["Fr", "2e", 0, 0.5, 0.5], ["Cr", "1a", 0, 0, 0], ["F", "1b", 0, 0, 0.5], ["F", "4j", 0.1984, 0.1984, 0]], "relaxed_in": "r²SCAN+U (U = 1 eV on Cr)", "starting_structure": "a guess, made by putting other elements into another crystal's structure, with its cell estimated from like compounds, by learned potentials and a fit to DFT's volumes"}, "ground_state": {"method": "r²SCAN+U", "program": "dft", "energy_above_hull_meV_per_atom": 0}, "notes_on_the_results": {"notes": ["By their coarse meshes of k-points, the list's energies can be several meV off.", "Spins are opposed in all of the Cr–Cr pairs at 3.98 Å. The spins form alternating (111) layers, 3.1 Å apart. The pairs that F bridges at over 140° are Cr–F–Cr at 3.98 Å (180°), all opposed.", "This is the lowest state found from seven collinear starts. The list's distances and energies, per Cr, are from rougher runs with fewer k-points, on the structure relaxed from parallel spins. With the full k-points, and relaxed only where that promised a gain, this state lies 9.0 meV per Cr below parallel spins. Relaxing this order promised next to no gain, so its structure is the one to which the parallel start relaxed. The list leaves out further states, from 0.0 up."]}}